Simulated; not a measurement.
{"material": "amorphous Mg₀.₆Hf₀.₄O₀.₈₅N₀.₃₇ on SiGe", "family": "amorphous insulators on silicon, germanium and other cubic channels", "design": {"channel": "SiGe", "host": "Mg", "guest": "Hf", "share": 0.4, "nitrogen": 0.3}, "what": "one cell of amorphous Mg₀.₆Hf₀.₄O₀.₈₅N₀.₃₇", "formula": "Hf22Mg33N20O47", "method": "Quenched from the melt with the learned potential PET-MAD, which also gave the vibrations, and relaxed with its cell in r²SCAN (our DFT code). The gap with vibrations is from one snapshot, so its difference from the gap at rest is noisy. A gap is at Γ. It passes over one filled level for every 20 anions, and up to as many empty ones that are spread over fewer than ten atoms. The optical permittivity is from r²SCAN in VASP.", "check_against_measurements": {"summary": "This method failed its check, against internal photoemission from one group on 12 channels and photoemission from seven groups on silicon. Between channels, a change in the insulator's conduction edge over the channel's valence edge was 0.68 eV off (root mean square), where 0.5 was allowed and predicting no change gives 0.70. A change of insulator was 0.69 eV off for electrons, against 0.64, and 0.87 for holes, against 0.92. Without silica, both were about twice as far off as predicting no change. Against internal photoemission, the conduction edges of insulators other than silica lay 0.5 eV too low on silicon, on average, and 0.5 eV too high on germanium. Barriers for holes were 0.7 eV too high on average, and Al₂O₃'s and HfO₂'s on silicon 0.9 to 2.3 eV too high. Nine of the alloy channels weren't compared, SiGe among them. The channel's gap, which the barrier for electrons subtracts, is unchecked, as are the density, the permittivity and the bonds.", "properties": {}}, "caveats": ["By our own rule, a cell is partly crystallised if its cations' strongest Bragg peak is over half a perfect crystal's. Glassy ones have 0.15 to 0.4 of it, and some lie between.", "The hybrid's gaps of these glasses can miss those of real films by about 2 eV either way. Silica's is 9.9 eV against a measured 8.9 (Afanas'ev and Stesmans, 2000)."], "quench_ps": 14.4, "partly_crystallised": false, "density_g_cm3": 6.312, "optical_permittivity_zz": 4.295, "gap_ev": {"r2scan": 3.263, "hse06": 4.03, "dielectric_dependent_pbe0": 4.615, "dielectric_dependent_pbe0_with_vibrations": 4.332}, "cations": {"Hf": {"anions_around": 5.727, "median_bond_angstrom": 2.12}, "Mg": {"anions_around": 4.606, "median_bond_angstrom": 2.059}}, "largest_force_left_ev_angstrom": 0.05, "structure_from_learned_potential": {"lattice_angstrom": [[11.531, 0.0, 0.0], [0.0, 11.531, 0.0], [0.0, 0.0, 11.531]], "sites_fractional": [["Hf", 0.353, 0.3125, 0.2824], ["Mg", 0.9884, 0.4948, 0.6404], ["O", 0.9292, 0.9034, 0.2494], ["Hf", 0.6235, 0.7092, 0.4871], ["N", 0.6981, 0.6702, 0.655], ["O", 0.2247, 0.8496, 0.7303], ["N", 0.7661, 0.3155, 0.4089], ["Mg", 0.9574, 0.8875, 0.9415], ["Mg", 0.7969, 0.9449, 0.1573], ["N", 0.2512, 0.4606, 0.9474], ["Mg", 0.9735, 0.8777, 0.4221], ["N", 0.8443, 0.0288, 0.9986], ["Hf", 0.6551, 0.0919, 0.6899], ["N", 0.6391, 0.121, 0.8629], ["N", 0.4745, 0.6959, 0.5946], ["N", 0.6137, 0.7945, 0.8815], ["Hf", 0.8424, 0.4589, 0.0989], ["Mg", 0.0303, 0.034, 0.2648], ["N", 0.8197, 0.5704, 0.9578], ["Mg", 0.4865, 0.38, 0.7557], ["O", 0.8003, 0.1879, 0.6426], ["O", 0.8562, 0.2794, 0.1326], ["O", 0.1838, 0.0037, 0.1928], ["O", 0.2253, 0.6018, 0.2576], ["Mg", 0.9262, 0.5967, 0.4036], ["Mg", 0.071, 0.3536, 0.9243], ["O", 0.4501, 0.9961, 0.2393], ["O", 0.0159, 0.46, 0.4609], ["Hf", 0.2156, 0.4982, 0.782], ["O", 0.8894, 0.5879, 0.2236], ["O", 0.1229, 0.9869, 0.4073], ["Hf", 0.1018, 0.7446, 0.6534], ["Hf", 0.9918, 0.1192, 0.926], ["Mg", 0.7366, 0.4693, 0.8454], ["O", 0.8825, 0.0302, 0.4464], ["Hf", 0.5425, 0.8433, 0.2087], ["O", 0.7695, 0.9625, 0.6523], ["N", 0.0267, 0.1105, 0.7548], ["Mg", 0.973, 0.7425, 0.204], ["Mg", 0.1651, 0.4688, 0.3724], ["O", 0.5313, 0.6025, 0.3722], ["O", 0.3904, 0.6971, 0.8684], ["O", 0.3087, 0.8127, 0.3035], ["Hf", 0.4237, 0.5279, 0.5282], ["O", 0.9289, 0.7628, 0.0413], ["Hf", 0.7656, 0.7288, 0.9754], ["O", 0.6232, 0.2012, 0.1275], ["Mg", 0.5421, 0.1172, 0.3123], ["O", 0.7478, 0.5863, 0.4231], ["O", 0.1832, 0.3641, 0.234], ["N", 0.1258, 0.199, 0.0097], ["N", 0.595, 0.0916, 0.4907], ["Mg", 0.3331, 0.3146, 0.0154], ["Mg", 0.9415, 0.3023, 0.4288], ["O", 0.2761, 0.8596, 0.0154], ["Hf", 0.7198, 0.9739, 0.4344], ["O", 0.71, 0.7767, 0.1552], ["O", 0.3522, 0.9432, 0.5037], ["O", 0.5686, 0.5153, 0.8206], ["Hf", 0.8293, 0.7858, 0.6594], ["Hf", 0.2897, 0.9808, 0.3375], ["Hf", 0.4348, 0.1307, 0.8166], ["O", 0.0318, 0.2077, 0.5464], ["Mg", 0.4172, 0.566, 0.994], ["N", 0.2931, 0.1337, 0.6969], ["Mg", 0.2675, 0.7558, 0.148], ["Hf", 0.235, 0.0479, 0.0377], ["O", 0.3584, 0.4671, 0.6788], ["O", 0.8925, 0.2644, 0.8984], ["Mg", 0.73, 0.6352, 0.2491], ["O", 0.352, 0.188, 0.1311], ["N", 0.0217, 0.4515, 0.0632], ["O", 0.9912, 0.8857, 0.6135], ["O", 0.103, 0.9721, 0.9289], ["N", 0.3372, 0.4483, 0.4019], ["O", 0.5355, 0.2368, 0.6626], ["N", 0.3231, 0.1616, 0.4015], ["O", 0.2237, 0.6913, 0.5456], ["O", 0.9475, 0.6588, 0.6047], ["O", 0.5954, 0.8455, 0.3791], ["Mg", 0.3449, 0.8112, 0.6055], ["Mg", 0.0437, 0.2822, 0.1603], ["N", 0.4103, 0.4374, 0.1377], ["Mg", 0.9088, 0.2906, 0.7321], ["Mg", 0.7638, 0.2144, 0.2582], ["Mg", 0.6451, 0.4554, 0.3549], ["O", 0.7075, 0.0421, 0.2741], ["O", 0.58, 0.9397, 0.0645], ["Mg", 0.6842, 0.9607, 0.9198], ["Mg", 0.4041, 0.5711, 0.26], ["O", 0.0174, 0.1988, 0.3054], ["O", 0.4351, 0.2872, 0.8864], ["O", 0.684, 0.4806, 0.1933], ["O", 0.7859, 0.8128, 0.4824], ["O", 0.5796, 0.4428, 0.544], ["Mg", 0.7399, 0.5105, 0.5837], ["O", 0.15, 0.6706, 0.0503], ["Mg", 0.0042, 0.6192, 0.959], ["Mg", 0.1787, 0.0072, 0.7652], ["Hf", 0.4018, 0.0961, 0.5581], ["Hf", 0.1827, 0.505, 0.1081], ["O", 0.031, 0.7263, 0.369], ["N", 0.393, 0.0275, 0.9467], ["Mg", 0.1959, 0.7177, 0.3812], ["N", 0.4504, 0.726, 0.1143], ["Hf", 0.6253, 0.2708, 0.496], ["O", 0.8541, 0.8073, 0.8336], ["Hf", 0.5511, 0.6762, 0.7607], ["Hf", 0.7428, 0.2043, 0.9889], ["Mg", 0.1385, 0.1599, 0.4241], ["Hf", 0.931, 0.0665, 0.6125], ["N", 0.0869, 0.3843, 0.7457], ["N", 0.1094, 0.6431, 0.7977], ["O", 0.6974, 0.372, 0.9814], ["O", 0.4992, 0.0076, 0.6943], ["O", 0.5341, 0.2916, 0.3431], ["Hf", 0.4491, 0.8419, 0.9668], ["Mg", 0.5774, 0.3743, 0.1097], ["O", 0.8316, 0.4375, 0.6997], ["Mg", 0.1451, 0.2316, 0.6804], ["Mg", 0.2173, 0.7535, 0.8937], ["Mg", 0.4923, 0.0928, 0.0827]]}, "structure_after_r2scan": {"lattice_angstrom": [[11.276, 0.014, 0.278], [0.014, 11.557, -0.2], [0.278, -0.2, 11.639]], "sites_fractional": [["Hf", 0.3478, 0.3127, 0.285], ["Mg", 0.9877, 0.4974, 0.6472], ["O", 0.9102, 0.8917, 0.267], ["Hf", 0.6275, 0.7134, 0.4912], ["N", 0.7026, 0.6623, 0.6519], ["O", 0.2382, 0.8575, 0.7162], ["N", 0.765, 0.3292, 0.4202], ["Mg", 0.9603, 0.8813, 0.9329], ["Mg", 0.8042, 0.9288, 0.1422], ["N", 0.2533, 0.4714, 0.9567], ["Mg", 0.9729, 0.8692, 0.4332], ["N", 0.8434, 0.0257, 0.9866], ["Hf", 0.6624, 0.0952, 0.6762], ["N", 0.6358, 0.1144, 0.851], ["N", 0.4765, 0.7106, 0.6003], ["N", 0.6128, 0.7894, 0.8742], ["Hf", 0.8356, 0.454, 0.0979], ["Mg", 0.0143, 0.0261, 0.281], ["N", 0.8194, 0.569, 0.9615], ["Mg", 0.4806, 0.3797, 0.751], ["O", 0.8117, 0.1852, 0.6448], ["O", 0.8479, 0.277, 0.1337], ["O", 0.1716, 0.0028, 0.1981], ["O", 0.237, 0.5994, 0.2661], ["Mg", 0.9261, 0.5926, 0.3927], ["Mg", 0.0685, 0.351, 0.9266], ["O", 0.4562, 0.0041, 0.2514], ["O", 0.0103, 0.4661, 0.4685], ["Hf", 0.2172, 0.5144, 0.7965], ["O", 0.887, 0.5901, 0.2213], ["O", 0.115, 0.992, 0.414], ["Hf", 0.1183, 0.7421, 0.6506], ["Hf", 0.9929, 0.1167, 0.9199], ["Mg", 0.7322, 0.464, 0.851], ["O", 0.884, 0.0312, 0.4541], ["Hf", 0.5173, 0.8323, 0.2156], ["O", 0.7846, 0.9648, 0.69], ["N", 0.037, 0.1161, 0.7499], ["Mg", 0.9812, 0.7376, 0.2014], ["Mg", 0.1674, 0.4799, 0.3862], ["O", 0.5214, 0.6106, 0.376], ["O", 0.383, 0.6997, 0.8612], ["O", 0.3252, 0.818, 0.2947], ["Hf", 0.4032, 0.547, 0.5286], ["O", 0.9113, 0.7799, 0.0484], ["Hf", 0.7532, 0.7258, 0.9792], ["O", 0.6034, 0.1885, 0.1137], ["Mg", 0.5723, 0.1273, 0.2765], ["O", 0.7475, 0.5898, 0.4208], ["O", 0.1715, 0.3654, 0.2463], ["N", 0.1227, 0.1961, 0.0087], ["N", 0.6085, 0.0931, 0.476], ["Mg", 0.3283, 0.3085, 0.0171], ["Mg", 0.9369, 0.3125, 0.4545], ["O", 0.2695, 0.856, 0.0263], ["Hf", 0.7284, 0.972, 0.4053], ["O", 0.6945, 0.7702, 0.1503], ["O", 0.3514, 0.9504, 0.4943], ["O", 0.5603, 0.5126, 0.8333], ["Hf", 0.8329, 0.7802, 0.6633], ["Hf", 0.2876, 0.9902, 0.3344], ["Hf", 0.4379, 0.1243, 0.8119], ["O", 0.0354, 0.2196, 0.5528], ["Mg", 0.4251, 0.5554, 0.9871], ["N", 0.3006, 0.1376, 0.6907], ["Mg", 0.2635, 0.7475, 0.1481], ["Hf", 0.2287, 0.046, 0.0407], ["O", 0.3592, 0.4807, 0.6852], ["O", 0.8943, 0.2615, 0.8986], ["Mg", 0.7246, 0.6417, 0.2497], ["O", 0.3375, 0.1729, 0.1235], ["N", 0.019, 0.4439, 0.0697], ["O", 0.0029, 0.8807, 0.6129], ["O", 0.1082, 0.9646, 0.9145], ["N", 0.3374, 0.4397, 0.4088], ["O", 0.5406, 0.239, 0.6548], ["N", 0.3117, 0.1651, 0.402], ["O", 0.2289, 0.6534, 0.537], ["O", 0.9597, 0.6605, 0.6182], ["O", 0.6116, 0.8363, 0.3645], ["Mg", 0.3937, 0.8639, 0.6276], ["Mg", 0.0387, 0.2811, 0.1615], ["N", 0.4046, 0.4212, 0.141], ["Mg", 0.9147, 0.2903, 0.7336], ["Mg", 0.8173, 0.2116, 0.2814], ["Mg", 0.638, 0.4634, 0.3595], ["O", 0.7347, 0.0553, 0.2565], ["O", 0.5574, 0.9237, 0.0739], ["Mg", 0.7213, 0.9484, 0.8636], ["Mg", 0.4135, 0.5669, 0.2488], ["O", 0.9937, 0.1978, 0.3086], ["O", 0.4244, 0.2829, 0.8775], ["O", 0.6748, 0.4843, 0.1975], ["O", 0.7824, 0.8249, 0.4992], ["O", 0.5676, 0.4507, 0.5395], ["Mg", 0.738, 0.4985, 0.5773], ["O", 0.118, 0.6692, 0.0938], ["Mg", 0.0023, 0.624, 0.9719], ["Mg", 0.185, 0.0142, 0.7554], ["Hf", 0.4028, 0.1054, 0.5451], ["Hf", 0.1766, 0.5039, 0.121], ["O", 0.0389, 0.7234, 0.3708], ["N", 0.3862, 0.0166, 0.9337], ["Mg", 0.2102, 0.722, 0.3832], ["N", 0.445, 0.7046, 0.1062], ["Hf", 0.6127, 0.2765, 0.4855], ["O", 0.8476, 0.806, 0.8374], ["Hf", 0.5488, 0.6693, 0.7585], ["Hf", 0.7338, 0.1925, 0.9865], ["Mg", 0.1286, 0.168, 0.4194], ["Hf", 0.941, 0.0611, 0.6163], ["N", 0.0912, 0.3964, 0.7537], ["N", 0.1134, 0.6648, 0.8084], ["O", 0.6955, 0.3648, 0.9855], ["O", 0.5005, 0.0009, 0.6746], ["O", 0.5357, 0.2924, 0.3307], ["Hf", 0.4506, 0.834, 0.9678], ["Mg", 0.5759, 0.3644, 0.1204], ["O", 0.8288, 0.433, 0.6987], ["Mg", 0.1547, 0.2418, 0.6775], ["Mg", 0.2222, 0.7894, 0.8776], ["Mg", 0.4806, 0.0782, 0.0745]]}, "run_times": ["r²SCAN and HSE06 on the channel's crystal in our DFT code (8 atoms): 40 s on 16 vCPUs (AMD EPYC).", "melt, quench and vibrations of the glass with PET-MAD, 6 runs (122 atoms): 2,078 to 2,417 s each on 4 vCPUs (AMD EPYC).", "r²SCAN relaxation of the glass in our DFT code, 6 runs (122 atoms): 138 to 551 s each on 16 vCPUs (AMD EPYC).", "levels of the glass in our DFT code, once with HSE06 and twice with dielectric-dependent PBE0, 6 runs (122 atoms): 634 to 1,197 s each on 16 vCPUs (AMD EPYC).", "melt and quench of the insulator on the channel with PET-MAD, 10 runs (246 atoms): 871 to 1,387 s each on 16 vCPUs (AMD EPYC, Intel Xeon).", "r²SCAN relaxation of the stack in our DFT code, 10 runs (246 atoms): 248 to 1,042 s each on 16 vCPUs (AMD EPYC, Intel Xeon)."]}